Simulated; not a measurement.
{"formula": "Ca3Pd2Ag", "space_group": "P4/mmm", "property": "Bader charges", "method": {"name": "r²SCAN, with Bader's analysis of the density", "program": "our DFT code", "known_error": "In our tests on over 100 crystals, our DFT code's and VASP's mean charges of an element differed by 0.01 e in the median, and by about 0.3 e at most, in perchlorates, where our DFT code's match a calculation with all the electrons."}, "notes": ["A Bader charge is not an oxidation state: in a salt it's usually smaller, and in an alloy it also counts how the atoms share the space.", "Our own script averages the atoms' charges, and gives any maximum of the density on a bond between two like atoms of a non-metal or metalloid to those atoms.", "Electrons between the atoms, as in an electride, count as an atom's unless the density has a maximum there."], "structure": {"cell": {"a": 3.56, "c": 10.734}, "sites": [["Ca", "1a", 0, 0, 0], ["Ca", "2g", 0, 0, 0.3183], ["Pd", "2h", 0.5, 0.5, 0.1606], ["Ag", "1d", 0.5, 0.5, 0.5]], "relaxed_in": "r²SCAN", "starting_structure": "a calculated one from the Alexandria database"}, "values": {"mean_charges_e": {"Ca": 1.33, "Pd": -1.44, "Ag": -1.13}, "mean_basin_volumes_Å3": {"Ca": 14.0, "Pd": 30.7, "Ag": 32.5}}, "ground_state": {"method": "r²SCAN", "program": "our DFT code", "energy_above_hull_meV_per_atom": 20, "magnetic_order": "none"}, "run_times": {"this_property": ["Our DFT code, r²SCAN single point with Bader charges (6 atoms, 600 k-points): 13 s on 4 vCPUs (AMD EPYC)."]}}